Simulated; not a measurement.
{"formula": "AgInGeTe4", "space_group": "I-4", "property": "point defect", "of": {"defect": "In on Ge's site"}, "method": {"name": "DD-RSH-CAM supercell at one k-point, with the atoms held where r²SCAN+rVV10 left them after a search in PBEsol, and corrected for its size", "program": "VASP 6.6.1, with our DFT code for the band gap and the permittivities, and pydefect 0.10.1 for the correction"}, "notes": ["Charges from +1 to −1 were calculated, in a supercell of 56 atoms whose images lie 12.3 Å apart. There, at one mean-value k-point, away from Γ, VASP relaxed seven defect structures with PBEsol, and then, with r²SCAN+rVV10, the best at each charge that the defect held. A relaxation stops, often at its first step in the second functional, once it is predicted to gain under 4 meV more in the first or 8 meV in the second, and that gain is counted. One that runs out of steps may have up to 50 meV left. The size correction (after Kumagai and Oba) uses a static permittivity of 13.3 to 14.3 by axis.", "Only the nearest neighbours are listed, so longer bonds may be left out.", "A shallow level's depth isn't the hybrid's own, since the model takes its mass and permittivity from the study in r²SCAN.", "The remaining notes are on the crystal's structure and ground state.", "r²SCAN+rVV10 puts Cu's and Ag's filled d levels too high, so such a compound's gap is typically 0.6 to 1.1 eV too narrow, and can close.", "With spin–orbit coupling a gap in r²SCAN+rVV10 is usually too narrow, so it needn't be nearer the real one than the gap without."], "caution": "Some of these results are doubtful; see the notes after them.", "structure": {"cell": {"a": 6.145, "c": 11.901}, "sites": [["Ag", "2a", 0, 0, 0], ["In", "2c", 0, 0.5, 0.25], ["Ge", "2b", 0, 0, 0.5], ["Te", "8g", 0.2054, 0.2677, 0.6329]], "relaxed_in": "r²SCAN+rVV10", "starting_structure": "a guess, made by putting other elements into another crystal's structure, and relaxing or resizing it with learned potentials"}, "values": {"host_band_gap_eV": 1.4, "stable_charges": [0, -1], "transition_levels": [{"charges": "0/-1", "above_valence_band_eV": 0.03, "below_conduction_band_eV": 1.37, "kind": "shallow acceptor"}]}, "ground_state": {"method": "r²SCAN+rVV10", "program": "our DFT code", "energy_above_hull_meV_per_atom": 0, "magnetic_order": "none"}, "notes_on_the_results": {"notes": ["VASP then ran DD-RSH-CAM on two of the defect's structures and on the perfect cell, with the atoms held. Those are the states that were stable in r²SCAN or might become so, and the hybrid hasn't tested any other charge. The valence-band top is the perfect cell's highest level, moved by r²SCAN's step from its k-point to the true top, and the gap of 1.4 eV is DD-RSH-CAM's by our DFT code. These values leave out spin–orbit coupling, which narrows the ground state's gap by 0.24 eV. DD-RSH-CAM's share of exact exchange falls from 100% at short range to 9% at long range, which is the inverse of the crystal's electronic permittivity, and is half way between at 0.4 Å.", "As the Fermi level rises through the gap, the defect's charge goes from 0 to −1. (0/−1) is shallow: no deeper state of its hole was found, and a hydrogen-like model with a calculated band mass of 0.42 free-electron masses binds it by roughly 0.031 eV. No positive state was found to be stable in the gap.", "Counting from the valence-band top, the study from r²SCAN+rVV10's energies, in HSE06's gap of 1.3 eV, has (0/−1) shallow, about 0.031 eV from the valence-band top by a hydrogen-like model.", "At a charge of −1, it has 4 Te at 2.77 Å, where Ge had 4 Te at 2.61 Å.", "In DD-RSH-CAM some of the charge is in a band at a charge of 0, so that state is left out.", "These further numbers aren't settled. A state at a charge of 0 isn't counted, since some of the charge is in a band. If it is counted, then by DD-RSH-CAM's own states, at 0 and −1, (0/−1) lies 0.18 eV above the valence-band top. The energy of so spread a hole depends on the cell. At its one k-point, the perfect crystal's highest filled level lies 0.12 eV below the valence-band top, and the hole gains up to 0.14 eV by exchange with itself."], "on_the_method": {"known_error": "This sort of defect wasn't checked systematically, but donors' levels deeper than 0.1 eV were 0.4 eV from measured ones on average, and anion vacancies' 0.2 eV."}}, "run_times": {"this_property": ["Our DFT code, r²SCAN DFPT permittivity and Born charges with their ground state (7 atoms, 5×5×5 k-mesh, 7×7×7 k-mesh for the density and further k-points of its own for the field's response): 69 s on 16 vCPUs (AMD EPYC).", "Our DFT code, RPA@r²SCAN dielectric matrix at one q-point with its ground state (7 atoms, 4 k-points, 937 empty bands, 150 eV screening cutoff): 18 s on 16 vCPUs (AMD EPYC).", "Our DFT code, DD-RSH-CAM single point, 2 runs (7 atoms, 75 k-points): 49 to 57 s each on 16 vCPUs (AMD EPYC).", "Our DFT code, DD-RSH-CAM's screened stand-in single point with band energies (7 atoms, 75 k-points, bands at 2 k-points): 84 s on 16 vCPUs (AMD EPYC).", "Our DFT code, r²SCAN single point, 2 runs (7 atoms): 10 s (4×4×4 k-mesh) and 28 s (200 k-points) on 4 vCPUs (AMD EPYC).", "Our DFT code, r²SCAN single point with band energies, 2 runs (7 atoms, 5×5×5 k-mesh): 14 s (bands at 6 k-points) and 27 s (bands at 87 k-points) on 4 vCPUs (AMD EPYC).", "Our DFT code, HSE06 single point with band energies (7 atoms, 75 k-points, bands at 2 k-points): 72 s on 16 vCPUs (AMD EPYC).", "Our DFT code, HSE06 single point (7 atoms, 75 k-points): 80 s on 16 vCPUs (AMD EPYC).", "Our DFT code, r²SCAN single point with band energies (7 atoms, 75 k-points, bands at 4 k-points): 8 s on 4 vCPUs (AMD EPYC).", "Our DFT code, r²SCAN DFPT Γ-point phonons, permittivity and Born charges with their ground state (7 atoms, 5×5×5 k-mesh, 7×7×7 k-mesh for the density and further k-points of its own for the field's response): 2.8 min on 16 vCPUs (AMD EPYC).", "pydefect, finite-size charge corrections, 7 runs: 2 s each on 4 vCPUs, summing to 14 s.", "Its runs, timed or not, include those on the perfect crystal, and the semilocal search for the defect's structures."]}}